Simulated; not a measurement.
{"formula": "VRhIr6", "space_group": "P4/mmm", "property": "relaxed structure and formation energy", "method": {"name": "r²SCAN", "program": "dft", "known_error": "On alloys and other crystals with few anions or none in our tests, it missed measured formation enthalpies by 0.05 eV per atom and volumes by 1.5% on average. Its competing phases and elements may have used any of our builds. Put on one zero, their energies agreed within 0.13 meV per atom in nine of ten, but about one magnetic run in fifty ended in another state."}, "notes": ["A learned potential took the relaxation's first steps, and DFT finished it. No distortion of lower symmetry was looked for, except any that an order of spins or orbitals brings, so the crystal may be unstable against one.", "The values with spin–orbit coupling rest on a further run, with no atom moved. All the others leave it out.", "The hull is built from a list of measured and predicted phases of these elements, in the same method. Most of those were relaxed by a learned potential and then loosely by DFT, which in a few left the potential's cell as it was.", "In our tests the cohesive energies of 22 transition metals missed by 0.4 eV per atom on average, and a compound carries its elements' errors in proportion.", "The states at the Fermi level are averaged over about 0.1 eV.", "A label such as Ir1 counts that element's sites, in the structure's order.", "The formation energy is relative to bcc V, fcc Rh and fcc Ir.", "Our list of phases has no other structure of this formula, so none was compared."], "structure": {"cell": {"a": 3.821, "c": 7.643}, "sites": [["V", "1a", 0, 0, 0], ["Rh", "1b", 0, 0, 0.5], ["Ir", "1c", 0.5, 0.5, 0], ["Ir", "1d", 0.5, 0.5, 0.5], ["Ir", "4i", 0, 0.5, 0.2454]], "relaxed_in": "r²SCAN", "before_relaxation": {"source": "a calculated one from the Alexandria database", "space_group": "P4/mmm", "cell": {"a": 3.854, "c": 7.703}, "sites": [["V", "1a", 0, 0, 0], ["Rh", "1b", 0, 0, 0.5], ["Ir", "1c", 0.5, 0.5, 0], ["Ir", "1d", 0.5, 0.5, 0.5], ["Ir", "4i", 0, 0.5, 0.2456]]}}, "values": {"formation_energy_eV_per_atom": -0.263, "energy_above_hull_meV_per_atom": 25, "cohesive_energy_eV_per_atom": 6.87, "band_gap_eV": 0.0, "states_at_fermi_level_per_eV_per_atom": 0.86, "unenhanced_sommerfeld_coefficient_mJ_per_K2_per_mol_of_atoms": 2.03, "density_g_per_cm3": 19.45, "volume_Å3_per_atom": 13.95, "magnetic_order": "none", "formation_energy_with_spin_orbit_eV_per_atom": -0.27, "band_gap_with_spin_orbit_eV": 0.0, "states_at_fermi_level_with_spin_orbit_per_eV_per_atom": 0.84, "dimensions_of_bonding": 3, "is_polar": false, "nearest_neighbours_Å": {"Ir–Ir": 2.68, "V–Ir": 2.68, "Rh–Ir": 2.7}, "neighbours": {"V": "12 Ir (8 at 2.68 and 4 at 2.70 Å) [cuboctahedron]", "Rh": "12 Ir (4 at 2.70 and 8 at 2.73 Å) [cuboctahedron]", "Ir1": "8 Ir at 2.68 Å and 4 V at 2.70 Å [cuboctahedron]", "Ir2": "4 Rh at 2.70 Å and 8 Ir at 2.73 Å [cuboctahedron]", "Ir3": "2 V at 2.68 Å, 8 Ir (2 at 2.68, 4 at 2.70 and 2 at 2.73 Å) and 2 Rh at 2.73 Å [cuboctahedron]"}, "shortest_distances_of_other_pairs_Å": {"V–V": 3.82, "Rh–Rh": 3.82, "V–Rh": 3.82}, "lowest_mixture_of_other_formulas": [{"formula": "VIr3", "space_group": "P6_3/mmc", "share_of_atoms": 0.5, "formation_energy_eV_per_atom": -0.554, "structure_is_from": "the Materials Project"}, {"formula": "RhIr2", "space_group": "Immm", "share_of_atoms": 0.312, "formation_energy_eV_per_atom": -0.027, "structure_is_from": "Alexandria"}, {"formula": "RhIr8", "space_group": "I4/mmm", "share_of_atoms": 0.188, "formation_energy_eV_per_atom": -0.012, "structure_is_from": "Alexandria"}], "energy_above_that_mixture_meV_per_atom": 25}, "notes_on_the_results": {"notes": ["The VIr₃ in the mixture lies 19 meV per atom below a measured form, which is in space group Pm-3m (COD 1538096).", "No lower state came from starting with parallel or opposed spins."]}, "run_times": {"relaxation_and_ground_state": ["The learned potential PET-OMat, first guess at the structure, which DFT may not use (8 atoms): 9 s on 4 vCPUs (AMD EPYC).", "r²SCAN single point, 21 runs: from 6 s (8 atoms, 294 k-points, light settings) to 32 s (16 atoms, 196 k-points, spin-polarised, light settings) on 4 vCPUs (AMD EPYC), summing to 5.1 min.", "r²SCAN single point (16 atoms, 192 k-points, spin-polarised, light settings): 14 s on 16 vCPUs (AMD EPYC).", "r²SCAN relaxation (8 atoms, 384 k-points, 5 steps): 17 s on 4 vCPUs (AMD EPYC).", "r²SCAN single point with band energies (8 atoms, 384 k-points, bands at 175 k-points): 17 s on 4 vCPUs (AMD EPYC).", "r²SCAN single point with density of states (8 atoms, 216 k-points, 1,728-point k-mesh for the density of states): 18 s on 4 vCPUs (AMD EPYC).", "r²SCAN+SOC single point with density of states (8 atoms, 216 k-points, 1,728-point k-mesh for the density of states): 17 s on 16 vCPUs (AMD EPYC).", "Together these used 33 vCPU-minutes."]}}